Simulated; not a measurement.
{"reaction": "ZrCp2Me2 + H2O → ZrCpMe2(OH) + CpH", "what": "Exchange of Cp in bis(cyclopentadienyl)dimethylzirconium with H2O, in the gas", "ligands": {"Cp": "cyclopentadienyl", "Me": "methyl", "OH": "hydroxo"}, "about": "Each species is calculated as one uncharged molecule in vacuum, in its lowest form found, whatever its form in a real solid, liquid or vapour. Molecules are chosen to fill series, and some have never been made.", "series": ["Exchange of Cp in MCp2Me2 with H2O, in the gas", "Exchange of Cp in ZrCp2Me2 with a co-reactant, in the gas"], "method": {"program": "The DFT code, in Gaussian basis sets, with all electrons and scalar relativity (X2C).", "structures": "Shapes, conformers and spins were searched with the learned potential OrbMol-v2. The lowest few of each spin were then relaxed in PBE0-D3(BJ), which also gave the harmonic vibrations. That used x2c-TZVPPall on C and H, and the energies' basis on other atoms.", "energies": "Single points on those structures, each with a search for lower electronic states, in x2c-TZVPPall (quadruple zeta from K on) with added diffuse functions, and with no counterpoise correction. Open shells are unrestricted, and so is a singlet where that lowers it. Each species has the spin that is lowest in ωB97M-V, which is the main method. ωB97M(2) is a double hybrid.", "CCSD(T)": "On restricted Hartree–Fock orbitals, in x2c-TZVPPall, plus MP2's change on going to x2c-QZVPPall with added diffuse functions. Hf to Hg instead have cc-pwCVTZ-PP and cc-pwCVQZ-PP, with core potentials. The valence is correlated, with any shells just under it, and the rest is frozen. It isn't extrapolated to a complete basis.", "thermal_terms": "An ideal gas at 1 bar, of rigid rotors with PBE0-D3(BJ)'s unscaled harmonic vibrations. The entropy of modes under about 100 cm⁻¹ is damped by Grimme's formula. Only one conformer counts, so entropies and free energies of floppy molecules are rough. All the methods share these terms, and the spin–orbit shift.", "charges_and_bond_orders": "Intrinsic charges and spin populations come from the DFT code's own form of intrinsic atomic orbitals, and bond orders are Wiberg–Mayer indices in similar orbitals.", "spin_orbit_coupling": "Its shift is that of self-consistent two-component PBE0, in a triple-zeta basis with spin–orbit core potentials on heavy atoms. A light degenerate radical has its first-order lowering instead, and a free F, Cl or Br atom has its hydride's shift plus that lowering (an atom's from the DFT code's built-in PBE atom)."}, "check_against_measurements": "This reaction counts as unchecked, as the check had too few cases like it. On 30 measured exchange enthalpies (nearly all the mean, per ligand, of replacing all of a centre's halides, methyls or hydrides with HF or water), ωB97M-V is off by a mean of 5 kJ/mol (11%), and passes the marks that were set beforehand.", "check_of_the_search": "Of 139 random reactions that were searched again, with 2.5 times the effort and other random starts, 0 of 263 species and 2 of 32 saddles came out over 4 kJ/mol lower. The largest fall in a barrier was 41 kJ/mol (13%). The reaction enthalpies moved by a mean of 0.1 kJ/mol (0.04%). That leaves out 1 whose repeat hadn't ended.", "products_less_reactants": {"enthalpy_at_298_K_kJ_per_mol": {"ωB97M-V": 39.5, "PBE0-D3(BJ)": 41.1, "r²SCAN-D4": 31.3, "ωB97M(2)": 48.1, "CCSD(T)": 45.6}, "agreement": "The 5 values agree on its sign. They span 17 kJ/mol, or 43% of ωB97M-V's.", "its_parts_kJ_per_mol": {"ωB97M-V electronic energy": 46.0, "spin–orbit shift": 0.0, "PBE0-D3(BJ) zero-point energy": -5.6, "heating to 298 K": -0.9}, "PBE0-D3(BJ)_entropy_at_298_K_J_per_mol_K": 55, "ωB97M-V_Gibbs_energy_at_1_bar_kJ_per_mol": {"298 K": 23, "500 K": 12, "700 K": 1}, "D3(BJ)_dispersion's_part_of_PBE0's_value_kJ_per_mol": 19.4}, "barrier": {"path": "One step, in the reactant's spin, in which one molecule of the co-reactant binds to the centre, and passes a hydrogen to the leaving ligand's donor atom. No other mechanism was searched, and one may be faster. Any complex of the two reactants isn't calculated here. Where a Lewis acid meets a base such as NH3 or H2O, the barrier from their complex can be higher by 100 kJ/mol or more.", "search": "It's the lowest found in 24 tries with the learned potential OrbMol-v2, refined in PBE0-D3(BJ). Only the potential's own saddle, which lies close by, was followed downhill to both sides.", "check_against_measurements": "This kind of step is unchecked, as the check had no such case. A check on 9 measured activation energies (of β-hydride elimination from alkyls of B, Al and Ga, and of the decay of SiH4, Si2H6 and GeH4) missed its marks, as only 5 gave a saddle in PBE0. With ωB97M-V added for such saddles, 9 of the same cases give one, and ωB97M-V is off by a mean of 10 kJ/mol (6.3%), and most on Si2H6, whose saddle lies under its products. Its changes between like molecules are 83% off, and too few are clear for a verdict.", "from_the_separate_reactants_to_the_saddle_without_tunnelling": {"enthalpy_at_298_K_kJ_per_mol": {"ωB97M-V": 99.5, "PBE0-D3(BJ)": 91.1, "r²SCAN-D4": 76.5, "ωB97M(2)": 107.7, "CCSD(T)": 107.2}, "agreement": "The 5 values agree on its sign. They span 31 kJ/mol, or 31% of ωB97M-V's.", "its_parts_kJ_per_mol": {"ωB97M-V electronic energy": 112.4, "spin–orbit shift": 0.0, "PBE0-D3(BJ) zero-point energy": -9.0, "heating to 298 K": -4.0}, "PBE0-D3(BJ)_entropy_at_298_K_J_per_mol_K": -141, "ωB97M-V_Gibbs_energy_at_1_bar_kJ_per_mol": {"298 K": 142, "500 K": 171, "700 K": 200}, "D3(BJ)_dispersion's_part_of_PBE0's_value_kJ_per_mol": -8.5}, "saddle_in_PBE0-D3(BJ)": {"imaginary_wavenumber_cm⁻¹": 997, "breaking": [{"bond": "O–H", "length_Å": 1.327, "order": 0.33}, {"bond": "Zr–C", "length_Å": 3.752, "order": 0.03}], "forming": [{"bond": "C–H", "length_Å": 1.317, "order": 0.44}, {"bond": "Zr–O", "length_Å": 2.1, "order": 0.6}], "moving_hydrogen's_intrinsic_charge_e": 0.32, "centre's_intrinsic_charge_e": 1.49, "atoms_Å": "Zr 0.000 0.000 0.000; C -2.074 -0.766 -1.262; C -1.096 -0.422 -2.218; C -0.866 0.966 -2.125; C -1.701 1.474 -1.106; C -2.452 0.402 -0.578; H -2.440 -1.762 -1.065; H -0.600 -1.106 -2.889; H -0.159 1.534 -2.710; H -1.760 2.505 -0.791; H -3.168 0.461 0.227; C 2.261 2.805 1.048; C 0.878 2.999 0.715; C 0.121 2.235 1.585; C 0.999 1.658 2.568; C 2.278 2.046 2.279; H 3.057 3.463 0.723; H 0.514 3.574 -0.125; H -0.961 2.192 1.614; H 0.688 1.020 3.381; H 3.171 1.747 2.810; C 0.848 -2.035 -0.464; H 1.565 -2.273 0.333; H 1.381 -2.087 -1.419; H 0.089 -2.821 -0.465; C -0.920 -0.859 1.869; H -1.528 -1.737 1.631; H -1.548 -0.172 2.445; H -0.106 -1.191 2.525; O 1.982 0.605 -0.336; H 2.309 1.727 0.294; H 2.689 -0.040 -0.374"}}, "rates": {"method": "Transition-state theory for this one path, with no tunnelling or recrossing, for a free precursor molecule in 100 Pa of the co-reactant. It's capped where the step or its reverse would outrun the collisions of hard spheres 5 Å across. Where the two bind by over about 90 kJ/mol, most of the precursor can be held as their complex, and reacts more slowly than this. It's the forward rate alone, in the high-pressure limit, so a small molecule at a reactor's pressure can be far slower, and a surface far faster. The rates aren't checked against measurements, and an error of 10 kJ/mol changes one 8-fold at 300 °C. The methods share their entropies, whose error can be tenfold too, and isn't in the spread.", "200 °C": {"log10_of_the_rate_per_s": {"ωB97M-V": -8.5, "PBE0-D3(BJ)": -7.5, "r²SCAN-D4": -5.9, "ωB97M(2)": -9.4, "CCSD(T)": -9.3}, "spread_across_methods_in_powers_of_ten": 3.4, "in_ωB97M-V": {"set_by": "the saddle", "ΔH_kJ_per_mol": 100, "log10_of_the_prefactor_of_exp(−ΔH/RT)_per_s": 2.6}}, "300 °C": {"log10_of_the_rate_per_s": {"ωB97M-V": -6.5, "PBE0-D3(BJ)": -5.7, "r²SCAN-D4": -4.4, "ωB97M(2)": -7.2, "CCSD(T)": -7.2}, "spread_across_methods_in_powers_of_ten": 2.8, "in_ωB97M-V": {"set_by": "the saddle", "ΔH_kJ_per_mol": 101, "log10_of_the_prefactor_of_exp(−ΔH/RT)_per_s": 2.7}}, "400 °C": {"log10_of_the_rate_per_s": {"ωB97M-V": -5.1, "PBE0-D3(BJ)": -4.4, "r²SCAN-D4": -3.3, "ωB97M(2)": -5.7, "CCSD(T)": -5.7}, "spread_across_methods_in_powers_of_ten": 2.4, "in_ωB97M-V": {"set_by": "the saddle", "ΔH_kJ_per_mol": 102, "log10_of_the_prefactor_of_exp(−ΔH/RT)_per_s": 2.8}}}, "species": [{"species": "ZrCp2Me2", "name": "bis(cyclopentadienyl)dimethylzirconium", "formula": "C12H16Zr", "spin": "singlet", "starts_relaxed": {"by the learned potential": 32, "by DFT, until clearly higher": 1}, "in_PBE0-D3(BJ)": {"bonds_to_the_centre": [{"ligand": "Cp", "count": 2, "binds": "by 5 of its 5 possible donor atoms", "distances_Å": {"Zr–C": [2.502, 2.507, 2.535, 2.536, 2.544]}, "sum_of_those_bonds'_orders": 1.2, "ligand's_intrinsic_charge_e": -0.27}, {"ligand": "Me", "count": 2, "distances_Å": {"Zr–C": 2.268}, "bond_order": 0.82, "relaxed_force_constant_N_per_m": 161, "ligand's_intrinsic_charge_e": -0.38}], "angles_degrees": {"C–Zr–C": [100], "C–Zr–Cp": [105], "Cp–Zr–Cp": [133]}, "centre's_charge_e": {"intrinsic": 1.31, "Bader": 2.1}, "dipole_moment_D": 1.8, "highest_filled_level_eV": -6.81, "orbital_gap_eV": 5.77, "zero_point_energy_kJ_per_mol": 627.3, "entropy_at_298_K_J_per_mol_K": 487, "strongest_harmonic_infrared_bands_[cm⁻¹,km/mol]": [[471, 35], [497, 39], [819, 344], [1044, 47], [3098, 80]], "atoms_Å": "Zr 0.000 0.000 0.000; C -1.224 -0.955 -2.015; C 0.061 -0.595 -2.464; C 0.178 0.805 -2.368; C -1.043 1.310 -1.860; C -1.910 0.219 -1.652; H -1.606 -1.961 -1.935; H 0.828 -1.275 -2.800; H 1.040 1.391 -2.644; H -1.277 2.348 -1.682; H -2.913 0.271 -1.261; C 0.789 2.283 0.673; C 0.276 1.710 1.851; C 1.105 0.627 2.204; C 2.138 0.534 1.253; C 1.941 1.551 0.298; H 0.384 3.136 0.152; H -0.610 2.027 2.379; H 0.955 -0.036 3.043; H 2.927 -0.201 1.244; H 2.570 1.749 -0.556; C 1.049 -2.010 0.072; H 1.237 -2.284 1.116; H 2.010 -2.048 -0.450; H 0.410 -2.781 -0.369; C -1.815 -0.471 1.278; H -2.351 -1.322 0.846; H -2.535 0.347 1.379; H -1.498 -0.750 2.288"}}, {"species": "H2O", "name": "water", "formula": "H2O", "smiles": "O", "spin": "singlet"}, {"species": "ZrCpMe2(OH)", "name": "(cyclopentadienyl)(hydroxo)dimethylzirconium", "formula": "C7H12OZr", "spin": "singlet", "starts_relaxed": {"by the learned potential": 32, "by DFT, until clearly higher": 2}, "in_PBE0-D3(BJ)": {"bonds_to_the_centre": [{"ligand": "Cp", "count": 1, "binds": "by 5 of its 5 possible donor atoms", "distances_Å": {"Zr–C": [2.498, 2.499, 2.537, 2.538, 2.561]}, "sum_of_those_bonds'_orders": 1.14, "ligand's_intrinsic_charge_e": -0.32}, {"ligand": "Me", "count": 2, "distances_Å": {"Zr–C": 2.24}, "bond_order": 0.84, "relaxed_force_constant_N_per_m": 172, "ligand's_intrinsic_charge_e": -0.39}, {"ligand": "OH", "count": 1, "distances_Å": {"Zr–O": 1.924}, "bond_order": 1.06, "relaxed_force_constant_N_per_m": 350, "ligand's_intrinsic_charge_e": -0.36}], "angles_degrees": {"C–Zr–C": [104], "C–Zr–Cp": [109], "C–Zr–O": [105, 106], "Cp–Zr–O": [122]}, "centre's_charge_e": {"intrinsic": 1.47, "Bader": 2.3}, "dipole_moment_D": 2.01, "highest_filled_level_eV": -6.95, "orbital_gap_eV": 6.19, "zero_point_energy_kJ_per_mol": 434.7, "entropy_at_298_K_J_per_mol_K": 457, "strongest_harmonic_infrared_bands_[cm⁻¹,km/mol]": [[374, 123], [489, 90], [689, 146], [820, 172], [4004, 189]], "atoms_Å": "Zr 0.000 0.000 0.000; C -2.266 0.727 0.762; C -1.555 1.904 0.442; C -0.519 2.058 1.389; C -0.593 0.979 2.291; C -1.668 0.155 1.906; H -3.109 0.328 0.219; H -1.759 2.562 -0.389; H 0.210 2.853 1.409; H 0.082 0.795 3.113; H -1.971 -0.759 2.392; C 2.053 0.895 0.018; H 2.690 0.226 -0.577; H 2.484 0.960 1.022; H 2.117 1.890 -0.434; C 0.290 -2.055 0.839; H 0.687 -2.048 1.859; H -0.610 -2.677 0.839; H 1.029 -2.551 0.195; O -0.434 -0.261 -1.857; H -0.920 -0.193 -2.672"}}, {"species": "CpH", "name": "cyclopentadiene", "formula": "C5H6", "smiles": "C1=CCC=C1", "spin": "singlet"}], "run_times": ["search over shapes, conformers and spins, with the learned potential OrbMol-v2, 4 runs (3 to 29 atoms): 13 to 319 s each on 4 vCPUs (AMD EPYC, Intel Xeon).", "PBE0-D3(BJ) relaxations and vibrations, in the DFT code (29 atoms): 222 s on 16 vCPUs (AMD EPYC).", "single points in four functionals, with PBE0's charges and bond orders, in the DFT code, 2 runs (29 to 32 atoms): 196 to 259 s each on 16 vCPUs (AMD EPYC).", "PBE0-D3(BJ) relaxations and vibrations, in the DFT code, 2 runs (3 to 11 atoms): 7 to 23 s each on 4 vCPUs (AMD EPYC).", "single points in four functionals, with PBE0's charges and bond orders, in the DFT code, 2 runs (3 to 11 atoms): 13 to 40 s each on 4 vCPUs (AMD EPYC).", "PBE0-D3(BJ) relaxations and vibrations, in the DFT code (21 atoms): 360 s on 8 vCPUs (AMD EPYC).", "single points in four functionals, with PBE0's charges and bond orders, in the DFT code (21 atoms): 222 s on 8 vCPUs (AMD EPYC).", "PBE0 single points without and with spin–orbit coupling, in the DFT code, 2 runs (21 to 29 atoms): 19 to 42 s each on 8 vCPUs (AMD EPYC).", "CCSD(T) in a triple-zeta basis, and MP2 in a quadruple-zeta one, in the DFT code (29 atoms): 64 s on one H200.", "PBE0 single points without and with spin–orbit coupling, in the DFT code, 2 runs (3 to 11 atoms): 3 to 6 s each on 4 vCPUs (AMD EPYC).", "CCSD(T) in a triple-zeta basis, and MP2 in a quadruple-zeta one, in the DFT code (3 atoms): 3 s on 4 vCPUs (AMD EPYC).", "CCSD(T) in a triple-zeta basis, and MP2 in a quadruple-zeta one, in the DFT code (21 atoms): 452 s on 32 vCPUs (AMD EPYC).", "CCSD(T) in a triple-zeta basis, and MP2 in a quadruple-zeta one, in the DFT code (11 atoms): 24 s on 8 vCPUs (AMD EPYC).", "search for the saddle point, with the learned potential OrbMol-v2 (32 atoms): 1,643 s on 4 vCPUs (AMD EPYC).", "PBE0-D3(BJ) saddle search and vibrations, in the DFT code (32 atoms): 329 s on 16 vCPUs (AMD EPYC).", "PBE0 single points without and with spin–orbit coupling, in the DFT code (32 atoms): 33 s on 16 vCPUs (AMD EPYC).", "CCSD(T) in a triple-zeta basis, and MP2 in a quadruple-zeta one, in the DFT code (32 atoms): 110 s on one H100."]}